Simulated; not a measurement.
{"formula": "CaPd4P3", "space_group": "P4/mmm", "property": "plasma frequency and Fermi velocity", "method": {"name": "r²SCAN", "program": "The DFT code and BoltzTraP2 26.3.1", "known_error": "In our tests on 28 metals, its plasma frequencies missed the measured ones by 13% in the median and were mostly too high, most of all in the magnets Fe and FeSn, at 1.7 and 2.6 times the measured."}, "notes": ["BoltzTraP2 interpolated the bands from 385 irreducible k-points. The sums over the Fermi surface are at 300 K, without spin–orbit coupling. The plasma frequency is Drude's, unscreened. All electrons are taken to have one mean free path λ, which isn't calculated. Correlations that make electrons heavier are left out."], "values": {"plasma_frequency_eV": 4.91, "rms_fermi_velocity_1e5_m_per_s": 5.5, "resistivity_times_mean_free_path_1e-16_ohm_m2": 11.8, "lowest_plasma_frequency_eV": 4.49, "highest_plasma_frequency_eV": 5.11, "resistivity_times_mean_free_path_along_best_axis_1e-16_ohm_m2": 10.8, "resistivity_times_mean_free_path_along_worst_axis_1e-16_ohm_m2": 14.1}, "structure": {"cell": {"a": 4.115, "c": 7.63}, "sites": [["Ca", "1a", 0, 0, 0], ["Pd", "4i", 0, 0.5, 0.3154], ["P", "1b", 0, 0, 0.5], ["P", "2h", 0.5, 0.5, 0.1426]], "relaxed_in": "r²SCAN", "starting_structure": "a calculated one from the Alexandria database"}, "ground_state": {"method": "r²SCAN", "program": "dft", "energy_above_hull_meV_per_atom": 39, "magnetic_order": "none"}, "notes_on_the_results": {"notes": ["The plasma frequency is 5.11 eV in the ab plane and 4.49 along c, with a root mean square of 4.91. On their own k-mesh, these sums have 0.49 states per eV and atom at the Fermi level.", "The resistivity times λ is 10.8 × 10⁻¹⁶ Ω m² in the ab plane and 14.1 along c, with a harmonic mean of 11.8."]}, "run_times": {"this_property": ["r²SCAN single point with band energies, 2 runs (8 atoms, 384 k-points): 13 s (bands at 72 k-points) and 14 s (bands at 147 k-points) on 4 vCPUs (AMD EPYC).", "r²SCAN single point with band energies, 3 runs (8 atoms, 384 k-points): from 7 s (bands at 385 k-points) to 10 s (bands at 320 k-points) on 16 vCPUs (AMD EPYC), summing to 26 s.", "BoltzTraP2, band interpolation and Boltzmann transport, 3 runs (8 atoms, 5 bands): from 5 s (72 irreducible k-points) to 6 s (385 irreducible k-points) on 4 vCPUs (Intel Xeon), summing to 16 s.", "Together these used 9.8 vCPU-minutes."]}}